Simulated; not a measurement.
{"subject": "Diffusion of N along the Σ3 (111)[1-10] symmetric tilt boundary of Al (fcc)", "series": ["Solutes and the host's own atoms diffusing along the Σ3 (111)[1-10] symmetric tilt boundary of Al (fcc), in which the moving element changes", "Diffusion of N along grain boundaries of Al (fcc), in which the boundary changes", "Diffusion of N along the Σ3 (111)[1-10] symmetric tilt boundary of metals, in which the host changes"], "method": "Plane-wave PAW r²SCAN, at a cutoff of 510 eV, with no spin–orbit coupling, zero-point energy, tunnelling or entropy. The periodic cell has 144 sites and one defect, 9.8 Å from its images. Its size is fixed, as are the atoms at its second boundary, 13.9 Å away. The perfect crystal's cell has 108 sites, and meshes that are about as dense. A learned potential proposed the defect's forms and the hops between them, some of several atoms at once, within about 4.5 Å of the boundary. An optimiser of ours then relaxed on r²SCAN's forces the forms that might be lowest, and the forms and saddles of the lowest routes, aiming at 0.03 eV/Å, on 6 k-points and with a Gaussian smearing of 0.25 eV. Those runs had no spin. Hops in which atoms pass from site to site in a ring round the cell were left out. Each relaxed hop was traced from end to end, in steps that move no atom by more than about 1 Å, so a short one may have no points but its ends and its top. No frequencies were calculated. Each energy is a single point on 24 k-points, with a search for lower electronic states, extrapolated from a smearing of 0.15 eV. There the program solves a few k-points and interpolates to the rest, and the search's trials take a coarser mesh. The other methods are such single points on r²SCAN's deciding structures, on 24 k-points, scaled to their own volume of Al: PBEsol (480 eV, lengths × 1.0048) and RPBE (480 eV, lengths × 1.0177). Lengths, charges and moments are r²SCAN's. A route is a chain of hops that carries N on without end, at least partly along the named direction, and its migration barrier is its highest point over that defect's lowest form. Each activation energy counts from the lowest state in its own cell, so where the boundary binds the mover it can have a higher one than the crystal and still carry more. An activation energy adds the cost of forming that defect from the lowest state of N in the same cell, with the host's atoms taken from or given to the perfect crystal. N was made to travel only as an interstitial.", "known_errors": "In random cases without a gap, a second search, twice as hard and on another potential, changed the easiest direction's value by 0.03 eV on average (2% of the mean value), and by over 0.1 eV in 4 of 32, and the other direction's by 0.02 eV on average (1% of the mean value), and by over 0.1 eV in 3 of 32. In tests, mostly of metals' grain boundaries, a new search in a cell of about twice the area changed the easiest direction's value by 0.15 eV on average (8% of the mean value), and by over 0.1 eV in 7 of 12, and the other direction's by 0.13 eV on average (6% of the mean value), and by over 0.1 eV in 3 of 11. One ordered boundary or interface at 0 K isn't a real one, which is more disordered and has many routes.", "lab_check": "This sort missed its lab check, of activation energies in metals. Differences between guests in one metal were off by 0.41 eV, or 148% of their measured size. Differences between metals' self-diffusion were off by 0.50 eV, or 54% of their measured size. Most guests' measurements are of the triple product, which includes segregation, and were compared with the route's top over the guest in the perfect crystal. The median of three of our higher-energy boundaries stood for a polycrystal. Each was taken in its easiest direction, though a real polycrystal needs the harder ones too.", "clean_boundary": {"method": "r²SCAN", "crystal": "fcc", "sigma": 3, "disorientation_deg": 60.0, "energy_J_m2": 0.067, "excess_volume_A": 0.03, "work_of_separation_J_m2": 1.82, "roomiest_hole_radius_A": 2.0, "roomiest_hole_radius_in_the_bulk_A": 2.0, "repeat_in_coincidence_cells": 1, "found_by": "A search of 4,520 trials on interatomic potentials, ranked by the learned PET-MAD, varied the grains' slide, the boundary's number of atoms and its repeat, at the crystal's composition. r²SCAN relaxed the lowest candidates, and this is the lowest of those that ended soundly, or the simplest that ties with it."}, "in_the_perfect_crystal": [{"defect": "N on a site", "searched": {"PET-MAD": {"starts": 5, "forms": 2}, "r²SCAN": {"forms": 2}}, "forms": [{"form": "A", "N": {"neighbours_A": {"Al": [1.84, 1.84, 1.93, 2.05]}, "next_atom_beyond_those_A": 2.72, "Voronoi_volume_A3": 10.4, "from_the_nearest_Al_site_A": 1.56}, "over_the_lowest_form_eV": {"r²SCAN": 0.0}}, {"form": "B", "N": {"neighbours_A": {"Al": [1.81, 1.81, 1.81]}, "next_atom_beyond_those_A": 3.3, "Voronoi_volume_A3": 14.0, "from_the_nearest_Al_site_A": 1.68}, "over_the_lowest_form_eV": {"r²SCAN": 0.06}}]}, {"defect": "N as an interstitial", "searched": {"PET-MAD": {"starts": 27, "forms": 3, "paths": 33}, "r²SCAN": {"forms": 2, "paths": 7, "further_tops_looked_at": 5}}, "forms": [{"form": "A", "N": {"neighbours_A": {"Al": [1.85, 1.85, 1.85, 1.85]}, "next_atom_beyond_those_A": 3.35, "Voronoi_volume_A3": 10.0}, "over_the_lowest_form_eV": {"r²SCAN": 0.0}}], "lowest_form_over_the_lowest_state_of_N_here_eV": {"r²SCAN": 0.0, "PBEsol": 0.0, "RPBE": 0.0}, "main_hops": [{"hop": 1, "between_forms": ["A", "A"], "atoms_that_move_A": [["N", 2.82]], "N_at_the_top": {"neighbours_A": {"Al": [1.83, 1.83, 1.91, 2.2]}, "next_atom_beyond_those_A": 2.67, "Voronoi_volume_A3": 9.7}, "top_over_its_two_ends_eV": {"r²SCAN": [1.06, 1.06]}, "top_over_the_lowest_form_eV": {"r²SCAN": 1.06}}], "lowest_route_in_any_direction": {"hops_in_a_repeat": 1, "repeat_A": 2.83, "highest_hop": 1, "migration_barrier_eV": {"r²SCAN": 1.06, "PBEsol": 0.9, "RPBE": 0.91}}}], "at_the_boundary": [{"defect": "N on a site", "searched": {"PET-MAD": {"starts": 10, "forms": 4}, "r²SCAN": {"forms": 3}}, "forms": [{"form": "A", "N": {"height_A": 0.0, "neighbours_A": {"Al": [1.85, 1.85, 1.93, 1.93]}, "next_atom_beyond_those_A": 3.3, "Voronoi_volume_A3": 12.3, "from_the_nearest_Al_site_A": 1.59}, "over_the_lowest_form_eV": {"r²SCAN": 0.0}}], "lowest_form_over_the_lowest_state_of_N_here_eV": {"r²SCAN": 0.79, "PBEsol": 0.84, "RPBE": 0.73}}, {"defect": "N as an interstitial", "searched": {"PET-MAD": {"starts": 52, "forms": 8, "paths": 64}, "r²SCAN": {"forms": 3, "paths": 1}}, "forms": [{"form": "A", "N": {"height_A": 1.71, "neighbours_A": {"Al": [1.85, 1.85, 1.85, 1.85]}, "next_atom_beyond_those_A": 3.35, "Voronoi_volume_A3": 10.0}, "over_the_lowest_form_eV": {"r²SCAN": 0.0}}, {"form": "B", "N": {"height_A": 0.38, "neighbours_A": {"Al": [1.85, 1.85, 1.85, 1.92]}, "next_atom_beyond_those_A": 2.84, "Voronoi_volume_A3": 9.9}, "over_the_lowest_form_eV": {"r²SCAN": 0.0}}, {"form": "C", "N": {"height_A": 1.08, "neighbours_A": {"Al": [2.01, 2.02, 2.02, 2.07, 2.07, 2.07]}, "next_atom_beyond_those_A": 3.45, "Voronoi_volume_A3": 8.5}, "over_the_lowest_form_eV": {"r²SCAN": 0.47}}], "lowest_form_over_the_lowest_state_of_N_here_eV": {"r²SCAN": 0.0, "PBEsol": 0.0, "RPBE": 0.0}, "main_hops": [{"hop": 1, "between_forms": ["C", "B"], "atoms_that_move_A": [["N", 1.77]], "N_at_the_top": {"height_A": 0.58, "neighbours_A": {"Al": [1.83, 1.83, 1.9]}, "next_atom_beyond_those_A": 2.25, "Voronoi_volume_A3": 9.9}, "top_over_its_two_ends_eV": {"r²SCAN": [0.48, 0.96]}, "top_over_the_lowest_form_eV": {"r²SCAN": 0.96}}], "lowest_route_along_[1-10]": {"hops_in_a_repeat": 2, "repeat_A": {"[1-10]": 1.41, "[11-2]": 2.44}, "highest_hop": 1, "migration_barrier_eV": {"r²SCAN": 0.96, "PBEsol": 0.8, "RPBE": 0.81}}, "lowest_route_along_[11-2]": {"hops_in_a_repeat": 2, "repeat_A": {"[1-10]": 1.41, "[11-2]": 2.44}, "highest_hop": 1, "migration_barrier_eV": {"r²SCAN": 0.96, "PBEsol": 0.8, "RPBE": 0.81}}}], "result": {"in the perfect crystal": {"carried_in_r²SCAN_by": "N as an interstitial", "activation_energy_eV": {"r²SCAN": 1.06, "PBEsol": 0.9, "RPBE": 0.91}}, "along [1-10]": {"carried_in_r²SCAN_by": "N as an interstitial", "activation_energy_eV": {"r²SCAN": 0.96, "PBEsol": 0.8, "RPBE": 0.81}}, "along [11-2]": {"carried_in_r²SCAN_by": "N as an interstitial", "activation_energy_eV": {"r²SCAN": 0.96, "PBEsol": 0.8, "RPBE": 0.81}}, "segregation_energy_eV_negative_if_bound": {"r²SCAN": -0.05, "PBEsol": -0.04, "RPBE": -0.03}, "easiest_top_over_the_lowest_state_in_the_perfect_crystal_eV": {"r²SCAN": 0.91, "PBEsol": 0.77, "RPBE": 0.77}, "easiest_direction_less_the_perfect_crystal_eV": {"r²SCAN": -0.1, "PBEsol": -0.1, "RPBE": -0.11}, "agreement": "The methods agree on the sign. In r²SCAN, PBEsol and RPBE the activation energy is lower along the boundary. They span 0.01 eV, or 9% of the largest.", "with_the_segregation_energy_counted": {"about": "That difference plus the segregation energy is the change in the activation energy of the flux of N, while it's dilute and in equilibrium with the perfect crystal. A strongly bound one soon fills its sites, and then gains less.", "easiest_direction_less_the_perfect_crystal_eV": {"r²SCAN": -0.15, "PBEsol": -0.14, "RPBE": -0.14}, "agreement": "The methods agree on the sign. In r²SCAN, PBEsol and RPBE that flux has a lower activation energy along the boundary. They span 0.01 eV, or 7% of the largest."}, "log10_rates": {"about": "The common logarithm of (kT/h) exp(−E/kT), per second, with that activation energy as E. The prefactor is assumed, and entropies and correlation are left out, so it may be off by a few powers of ten.", "at_100_C": {"easiest direction": {"r²SCAN": -0.1, "PBEsol": 2.1, "RPBE": 2.0, "spread": 2.2}, "perfect crystal": {"r²SCAN": -1.4, "PBEsol": 0.7, "RPBE": 0.6, "spread": 2.1}}, "at_400_C": {"easiest direction": {"r²SCAN": 6.0, "PBEsol": 7.2, "RPBE": 7.1, "spread": 1.2}, "perfect crystal": {"r²SCAN": 5.2, "PBEsol": 6.4, "RPBE": 6.3, "spread": 1.2}}}}, "structures": {"of": "N as an interstitial, at the boundary, relaxed in r²SCAN", "cell_A": [[8.4739, 4.8924, 0.0], [-8.4739, 4.8924, 0.0], [0.0, 0.0, 27.7267]], "boundary_at_z_A": 13.86, "symbols": "Al Al Al Al Al Al Al Al Al Al Al Al Al Al Al Al Al Al Al Al Al Al Al Al Al Al Al Al Al Al Al Al Al Al Al Al Al Al Al Al Al Al Al Al Al Al Al Al Al Al Al Al Al Al Al Al Al Al Al Al Al Al Al Al Al Al Al Al Al Al Al Al Al Al Al Al Al Al Al Al Al Al Al Al Al Al Al Al Al Al Al Al Al Al Al Al Al Al Al Al Al Al Al Al Al Al Al Al Al Al Al Al Al Al Al Al Al Al Al Al Al Al Al Al Al Al Al Al Al Al Al Al Al Al Al Al Al Al Al Al Al Al Al Al N", "lowest_form_A": [[-4.94, 6.12, 0.0], [-3.53, 3.67, 0.0], [-2.12, 6.12, 0.0], [-0.71, 8.56, 0.0], [-0.71, 3.67, 0.0], [0.71, 6.12, 0.0], [2.12, 8.56, 0.0], [0.71, 1.22, 0.0], [2.12, 3.67, 0.0], [3.53, 6.12, 0.0], [4.94, 3.67, 0.0], [6.36, 6.12, 0.0], [-3.53, 5.3, 2.32], [-3.53, 6.94, 4.61], [-4.94, 6.12, 6.92], [-3.52, 5.3, 9.23], [-3.51, 6.93, 11.55], [-4.9, 6.11, 13.9], [-3.52, 6.93, 16.22], [-3.52, 5.3, 18.52], [-4.94, 6.12, 20.82], [-3.53, 6.93, 23.12], [-3.53, 5.3, 25.41], [-2.12, 2.85, 2.32], [-2.12, 4.49, 4.61], [-3.53, 3.67, 6.92], [-2.13, 2.86, 9.22], [-2.11, 4.5, 11.55], [-3.52, 3.67, 13.89], [-2.11, 4.49, 16.22], [-2.11, 2.86, 18.52], [-3.53, 3.67, 20.82], [-2.12, 4.49, 23.12], [-2.12, 2.85, 25.41], [-0.7, 5.3, 2.32], [-0.7, 6.93, 4.61], [-2.11, 6.12, 6.92], [-0.71, 5.31, 9.23], [-0.71, 6.93, 11.55], [-2.11, 6.12, 13.88], [-0.7, 6.94, 16.22], [-0.7, 5.3, 18.52], [-2.11, 6.12, 20.82], [-0.7, 6.93, 23.12], [-0.7, 5.3, 25.41], [0.71, 7.75, 2.32], [0.71, 9.38, 4.62], [-0.7, 8.56, 6.92], [0.71, 7.74, 9.22], [0.71, 9.28, 11.5], [-0.72, 8.54, 13.91], [0.72, 9.37, 16.23], [0.71, 7.75, 18.52], [-0.7, 8.56, 20.82], [0.71, 9.38, 23.12], [0.71, 7.75, 25.41], [0.71, 2.85, 2.32], [0.71, 4.49, 4.61], [-0.71, 3.67, 6.92], [0.7, 2.88, 9.21], [0.71, 4.53, 11.54], [-0.7, 3.71, 13.9], [0.72, 4.5, 16.22], [0.72, 2.86, 18.51], [-0.7, 3.67, 20.82], [0.71, 4.49, 23.12], [0.7, 2.85, 25.42], [2.12, 5.3, 2.32], [2.12, 6.93, 4.61], [0.71, 6.12, 6.92], [2.13, 5.31, 9.23], [2.13, 6.93, 11.55], [0.72, 6.12, 13.89], [2.13, 6.94, 16.22], [2.12, 5.3, 18.52], [0.71, 6.12, 20.82], [2.12, 6.93, 23.12], [2.12, 5.3, 25.41], [3.53, 7.75, 2.32], [3.53, 9.38, 4.61], [2.12, 8.56, 6.92], [3.54, 7.74, 9.23], [3.57, 9.36, 11.54], [2.15, 8.54, 13.9], [3.55, 9.38, 16.22], [3.54, 7.75, 18.52], [2.12, 8.56, 20.82], [3.53, 9.38, 23.12], [3.53, 7.75, 25.41], [2.12, 0.41, 2.32], [2.13, 2.04, 4.61], [0.71, 1.22, 6.92], [2.14, 0.39, 9.21], [2.22, 2.1, 11.51], [0.72, 1.23, 14.01], [2.14, 2.05, 16.23], [2.13, 0.41, 18.51], [0.71, 1.23, 20.81], [2.12, 2.04, 23.12], [2.12, 0.41, 25.42], [3.53, 2.85, 2.32], [3.54, 4.49, 4.61], [2.13, 3.67, 6.92], [3.55, 2.86, 9.22], [3.54, 4.5, 11.55], [2.14, 3.71, 13.9], [3.54, 4.49, 16.22], [3.54, 2.86, 18.52], [2.12, 3.67, 20.82], [3.54, 4.48, 23.12], [3.53, 2.85, 25.41], [4.94, 5.3, 2.32], [4.95, 6.94, 4.61], [3.54, 6.12, 6.92], [4.94, 5.3, 9.23], [4.94, 6.93, 11.55], [3.54, 6.12, 13.88], [4.96, 6.93, 16.22], [4.95, 5.3, 18.52], [3.54, 6.12, 20.82], [4.95, 6.93, 23.12], [4.94, 5.3, 25.41], [6.36, 2.86, 2.32], [6.36, 4.49, 4.61], [4.95, 3.67, 6.92], [6.36, 2.85, 9.23], [6.34, 4.47, 11.54], [4.95, 3.67, 13.9], [6.35, 4.48, 16.22], [6.36, 2.86, 18.52], [4.95, 3.67, 20.82], [6.36, 4.49, 23.12], [6.36, 2.85, 25.41], [7.77, 5.3, 2.32], [7.77, 6.93, 4.62], [6.36, 6.12, 6.92], [7.75, 5.29, 9.21], [7.68, 6.98, 11.51], [6.33, 6.11, 13.91], [7.77, 6.94, 16.23], [7.78, 5.3, 18.51], [6.36, 6.12, 20.82], [7.77, 6.93, 23.12], [7.77, 5.3, 25.41], [0.72, 1.23, 12.16]], "top_of_the_easiest_route_A": [[-4.94, 6.12, 0.0], [-3.53, 3.67, 0.0], [-2.12, 6.12, 0.0], [-0.71, 8.56, 0.0], [-0.71, 3.67, 0.0], [0.71, 6.12, 0.0], [2.12, 8.56, 0.0], [0.71, 1.22, 0.0], [2.12, 3.67, 0.0], [3.53, 6.12, 0.0], [4.94, 3.67, 0.0], [6.36, 6.12, 0.0], [-3.54, 5.31, 2.32], [-3.55, 6.95, 4.61], [-4.97, 6.14, 6.92], [-3.57, 5.33, 9.25], [-3.6, 6.96, 11.56], [-4.91, 6.12, 13.92], [-3.46, 6.91, 16.21], [-3.47, 5.28, 18.5], [-4.89, 6.1, 20.82], [-3.5, 6.92, 23.12], [-3.51, 5.29, 25.41], [-2.13, 2.86, 2.32], [-2.13, 4.5, 4.61], [-3.56, 3.7, 6.92], [-2.16, 2.89, 9.21], [-2.12, 4.5, 11.54], [-3.46, 3.69, 13.87], [-2.04, 4.45, 16.18], [-2.06, 2.84, 18.52], [-3.48, 3.65, 20.81], [-2.09, 4.47, 23.12], [-2.1, 2.85, 25.41], [-0.72, 5.31, 2.32], [-0.72, 6.94, 4.61], [-2.15, 6.14, 6.91], [-0.75, 5.34, 9.21], [-0.75, 6.97, 11.52], [-2.08, 6.07, 13.87], [-0.64, 6.89, 16.2], [-0.65, 5.27, 18.51], [-2.07, 6.1, 20.81], [-0.68, 6.92, 23.12], [-0.69, 5.29, 25.41], [0.69, 7.76, 2.32], [0.69, 9.4, 4.61], [-0.73, 8.58, 6.91], [0.67, 7.78, 9.21], [0.64, 9.39, 11.51], [-0.72, 8.48, 13.87], [0.78, 9.32, 16.25], [0.76, 7.71, 18.52], [-0.66, 8.54, 20.82], [0.74, 9.37, 23.12], [0.72, 7.74, 25.41], [0.7, 2.87, 2.32], [0.69, 4.5, 4.61], [-0.74, 3.69, 6.92], [0.67, 2.88, 9.24], [0.68, 4.6, 11.45], [-0.49, 3.56, 13.8], [0.77, 4.46, 16.22], [0.76, 2.83, 18.53], [-0.66, 3.65, 20.82], [0.73, 4.47, 23.12], [0.72, 2.84, 25.42], [2.11, 5.31, 2.32], [2.1, 6.95, 4.61], [0.68, 6.14, 6.91], [2.1, 5.35, 9.2], [2.1, 7.0, 11.52], [0.74, 6.11, 13.85], [2.19, 6.91, 16.2], [2.18, 5.28, 18.51], [0.75, 6.09, 20.82], [2.15, 6.92, 23.12], [2.13, 5.29, 25.41], [3.52, 7.76, 2.32], [3.51, 9.4, 4.61], [2.09, 8.59, 6.92], [3.5, 7.79, 9.22], [3.48, 9.44, 11.56], [2.17, 8.54, 13.88], [3.6, 9.35, 16.21], [3.59, 7.72, 18.51], [2.16, 8.54, 20.82], [3.56, 9.37, 23.12], [3.55, 7.74, 25.41], [2.11, 0.42, 2.32], [2.1, 2.06, 4.61], [0.68, 1.25, 6.92], [2.08, 0.44, 9.23], [2.04, 2.09, 11.53], [0.62, 0.97, 13.98], [2.2, 2.01, 16.29], [2.18, 0.38, 18.53], [0.75, 1.2, 20.82], [2.15, 2.03, 23.12], [2.13, 0.4, 25.41], [3.52, 2.87, 2.32], [3.52, 4.5, 4.62], [2.09, 3.69, 6.92], [3.49, 2.88, 9.23], [3.51, 4.55, 11.52], [2.32, 3.89, 13.99], [3.63, 4.47, 16.25], [3.6, 2.83, 18.52], [2.17, 3.65, 20.82], [3.56, 4.47, 23.12], [3.55, 2.85, 25.41], [4.93, 5.31, 2.32], [4.93, 6.95, 4.61], [3.51, 6.14, 6.91], [4.91, 5.32, 9.21], [4.9, 6.97, 11.52], [3.62, 6.19, 13.87], [5.03, 6.91, 16.2], [5.01, 5.29, 18.52], [3.58, 6.1, 20.82], [4.97, 6.92, 23.12], [4.96, 5.29, 25.41], [6.34, 2.86, 2.31], [6.34, 4.5, 4.61], [4.91, 3.69, 6.92], [6.31, 2.87, 9.23], [6.3, 4.49, 11.52], [5.0, 3.66, 13.88], [6.42, 4.46, 16.2], [6.42, 2.83, 18.51], [4.99, 3.66, 20.82], [6.38, 4.48, 23.12], [6.37, 2.85, 25.42], [7.75, 5.31, 2.32], [7.75, 6.95, 4.61], [6.33, 6.14, 6.91], [7.72, 5.31, 9.19], [7.66, 6.92, 11.46], [6.4, 6.11, 13.86], [7.83, 6.91, 16.21], [7.83, 5.28, 18.51], [6.4, 6.1, 20.82], [7.8, 6.92, 23.12], [7.78, 5.29, 25.41], [1.41, 2.47, 13.28]]}, "run_times": ["search for forms and paths on the learned potential PET-MAD, 21 runs (108 to 145 atoms): 2 to 516 s each on 8 vCPUs (AMD EPYC, Intel Xeon).", "search for forms and paths on the learned potential PET-MAD (145 atoms): 982 s on 16 vCPUs (Intel Xeon).", "force constants on the learned potential PET-MAD, from which DFT's optimiser starts, 6 runs (144 to 145 atoms): 39 to 134 s each on 8 vCPUs (AMD EPYC, Intel Xeon).", "r²SCAN relaxations of forms, paths and saddles in the DFT code, 6 runs (144 to 145 atoms): 12 to 23 s each on one H100.", "r²SCAN single point, with a search for lower electronic states, in the DFT code, 10 runs (108 to 145 atoms): 15 to 29 s each on one H100.", "PBEsol stresses of the perfect crystal, for its lattice, in the DFT code (1 atoms): 4 s on 16 vCPUs (AMD EPYC).", "PBEsol single point, with a search for lower electronic states, in the DFT code, 8 runs (108 to 145 atoms): 13 to 21 s each on one H100.", "RPBE stresses of the perfect crystal, for its lattice, in the DFT code (1 atoms): 4 s on 16 vCPUs (AMD EPYC).", "RPBE single point, with a search for lower electronic states, in the DFT code, 8 runs (108 to 145 atoms): 13 to 19 s each on one H100.", "r²SCAN relaxations of forms, paths and saddles in the DFT code, 15 runs (108 to 109 atoms): 35 to 2,022 s each on 8 vCPUs (AMD EPYC 9755).", "r²SCAN single point, with a search for lower electronic states, in the DFT code (108 atoms): 138 s on 8 vCPUs (AMD EPYC).", "PBEsol single point, with a search for lower electronic states, in the DFT code (108 atoms): 62 s on 8 vCPUs (AMD EPYC).", "RPBE single point, with a search for lower electronic states, in the DFT code (108 atoms): 65 s on 8 vCPUs (AMD EPYC)."]}